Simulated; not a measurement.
{"formula": "Ag2MoO5", "space_group": "C2/c", "property": "Bader charges", "method": {"name": "r²SCAN, with Bader's analysis of the density", "program": "our DFT code", "known_error": "In our tests on over 100 crystals, our DFT code's and VASP's mean charges of an element differed by 0.01 e in the median, and by about 0.3 e at most, in perchlorates, where our DFT code's match a calculation with all the electrons."}, "notes": ["Sites are numbered by element in the order of the structure's list, and are given only where an element's atoms differ by 0.05 e or more.", "A Bader charge is not an oxidation state: in a salt it's usually smaller, and in an alloy it also counts how the atoms share the space.", "Our own script averages the atoms' charges, and gives any maximum of the density on a bond between two like atoms of a non-metal or metalloid to those atoms.", "The remaining notes are on the crystal's structure and ground state.", "Where the moments lie on non-metals, the gap in r²SCAN can be far narrower than a hybrid functional's.", "r²SCAN can choose the wrong magnetic order, or give one to a crystal that really has none."], "caution": "The crystal's structure or ground state is in some doubt; see the notes after the results.", "values": {"mean_charges_e": {"Ag": 1.05, "Mo": 2.7, "O": -0.96}, "charges_of_unlike_sites_e": {"Ag1": 0.97, "Ag2": 1.12, "O1": -0.79, "O2": -1.0, "O3": -1.02, "O4": -1.01, "O5": -0.97}, "mean_basin_volumes_Å3": {"Ag": 17.4, "Mo": 11.2, "O": 15.4}}, "structure": {"cell": {"a": 14.33, "b": 7.657, "c": 10.264, "beta": 119.39}, "sites": [["Ag", "8f", 0.0379, 0.2105, 0.4875], ["Ag", "8f", 0.1309, 0.0749, 0.8263], ["Mo", "8f", 0.1708, 0.4498, 0.3023], ["O", "8f", 0.0096, 0.0512, 0.8808], ["O", "8f", 0.0712, 0.5677, 0.1496], ["O", "8f", 0.1141, 0.2723, 0.3498], ["O", "8f", 0.2308, 0.1372, 0.7377], ["O", "8f", 0.236, 0.4135, 0.9595]], "relaxed_in": "r²SCAN", "starting_structure": "a calculated one from the Alexandria database"}, "ground_state": {"method": "r²SCAN", "program": "our DFT code", "energy_above_hull_meV_per_atom": 75, "magnetic_order": "antiferromagnetic"}, "notes_on_the_results": {"notes": ["The remaining notes are on the crystal's structure and ground state.", "The crystal's relaxation moved far from the starting structure."]}, "run_times": {"this_property": ["Our DFT code, r²SCAN single point with Bader charges (32 atoms, 100 k-points, spin-polarised): 6.1 min on 16 vCPUs (Intel Xeon)."]}}